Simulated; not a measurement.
{"formula": "Ti2WCo", "space_group": "P4/mmm", "property": "electric field gradients and quadrupole couplings", "method": {"name": "r²SCAN", "program": "dft", "known_error": "In our tests on 74 crystals, none a known magnet or with a U, 83 quadrupole couplings lay typically 10% from the measured ones, but small ones can be far off, and in four salts with nearly degenerate d orbitals Fe's Mössbauer splittings were mostly 1.6 to 3 times too large."}, "notes": ["The gradients are for atoms at rest. Vzz is the tensor's principal value of largest size. A coupling is the size of eQVzz/h, for the isotope's tabulated quadrupole moment Q (Stone, IAEA, INDC(NDS)-0833, 2021).", "Spin–orbit coupling is left out, which can move the gradients at and beside W. In our tests it moved some heavy elements' by next to nothing, and Bi's in Bi₂Se₃ by over half.", "We haven't compared a gradient at W with measurement, so the known error doesn't cover it.", "The gradients are those of the magnetic state, whose order, uneven filling of the orbitals or slight distortion can give a site a gradient or an asymmetry that the structure's symmetry forbids. Where it makes a site's atoms differ, the largest is given. An NQR line leaves out the hyperfine field of that order, which would split it.", "The remaining notes are on the crystal's structure and ground state.", "r²SCAN puts the magnetic metals Cr, Fe and Co too low in energy beside many of their compounds, so one that has been made can seem unstable, most of all where that element is among its competing phases.", "r²SCAN can give a metal moments that are too large, or that the real one lacks, and can choose the wrong order."], "caution": "Some of these results are doubtful; see the notes after them.", "values": {"sites": {"Ti": {"Vzz_1e21_V_per_m2": 1.04, "asymmetry": 0.0, "isotope": "49Ti", "quadrupole_coupling_size_MHz": 6.2, "highest_NQR_line_MHz": 1.33}, "W": {"Vzz_1e21_V_per_m2": 16.5, "asymmetry": 0.0}, "Co": {"Vzz_1e21_V_per_m2": -3.94, "asymmetry": 0.0, "Vzz_axis": "along c", "isotope": "59Co", "quadrupole_coupling_size_MHz": 40.1, "highest_NQR_line_MHz": 8.58}}}, "structure": {"cell": {"a": 3.078, "c": 6.183}, "sites": [["Ti", "2g", 0, 0, 0.2601], ["W", "1c", 0.5, 0.5, 0], ["Co", "1d", 0.5, 0.5, 0.5]], "relaxed_in": "r²SCAN", "starting_structure": "a calculated one from the Alexandria database"}, "ground_state": {"method": "r²SCAN", "program": "dft", "energy_above_hull_meV_per_atom": 79, "magnetic_order": "antiferromagnetic", "kind_of_order_is_decided_in_this_method": false}, "notes_on_the_results": {"notes": ["By Löwdin's projections, Co's d orbitals hold 7.83 electrons, and dxy + dx²−y² − (dxz + dyz)/2 − dz² is −0.01, with z along the axis of Vzz. These counts move charge from anions to cations, so they compare only between sites with like neighbours, and to about 0.03 electron. A positive imbalance makes Vzz more positive, but uneven p orbitals, which aren't counted, often outweigh it.", "At Ti and W, a coarser mesh of k-points may change the gradient by up to a quarter, or by 0.04 × 10²¹ V/m² where it is small.", "The remaining notes are on the crystal's structure and ground state.", "The magnetic order is undecided, since the lowest states are too close to rank with confidence."]}, "run_times": {"this_property": ["r²SCAN single point with electric field gradients, 2 runs (8 atoms, spin-polarised): 28 s (1,734 k-points) and 39 s (3,380 k-points) on 16 vCPUs (AMD EPYC).", "r²SCAN single point (8 atoms, 1,800 k-points, spin-polarised): 24 s on 16 vCPUs (AMD EPYC).", "Together these used 24 vCPU-minutes."]}}